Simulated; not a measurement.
{"formula": "NaSb", "space_group": "P2_1/c", "property": "the gap in a hybrid whose exact exchange follows the crystal's screening at every distance", "method": {"name": "a range-separated dielectric-dependent hybrid, starting from the crystal as relaxed in r²SCAN+rVV10", "program": "dft", "run_in": "DD-RSH-CAM with spin–orbit coupling", "in_general": "DD-RSH-CAM (Chen et al., 2018, Phys. Rev. Materials 2, 073803) has full exact exchange at short range, and at long range a share 1/ε∞, by r²SCAN. Elements beyond Ni bring spin–orbit coupling, except beside some lanthanides. Zero-point motion is omitted. On 37 semiconductors without O or Cu, at measured cells, its mean error was 0.16 eV, and plain HSE06's 0.22. Many oxides' gaps are 0.5 to 1 eV too wide. The DFT code gives the permittivity, the screening and the levels. Our own scripts fit the range, and find the band edges, taking levels between the k-mesh's points from a like hybrid of shorter range."}, "values": {"band_gap_by_DD-RSH-CAM_in_eV": 0.96, "excess_of_the_least_direct_gap_over_the_band_gap_by_DD-RSH-CAM_in_eV": 0.19, "electronic_permittivity_by_r²SCAN": 10.78, "inverse_range_of_the_screening_in_Å⁻¹": 1.05}, "structure": {"cell": {"a": 6.731, "b": 6.299, "c": 12.37, "beta": 117.12}, "sites": [["Na", "4e", 0.23, 0.0999, 0.3263], ["Na", "4e", 0.233, 0.6625, 0.5404], ["Sb", "4e", 0.2911, 0.1617, 0.6036], ["Sb", "4e", 0.3049, 0.598, 0.2966]], "relaxed_in": "r²SCAN+rVV10", "starting_structure": "a measured one from the Crystallography Open Database"}, "notes_on_the_results": {"notes": ["The DFT code calculated the crystal as relaxed in r²SCAN+rVV10, with no atom moved, and made its orbitals self-consistent in the dielectric-dependent hybrid DD-RSH-CAM. Here its share of exact exchange falls from 100% at short range to 9.3% at long range, and the rest is PBE's. The share is half way down when two electrons are 0.45 Å apart.", "The share at long range is the inverse of the electronic permittivity, which by perturbation theory in r²SCAN is 10.8, the mean of the principal values 9.6, 10.7 and 12.0.", "The inverse range, μ = 1.05 Å⁻¹, is fitted to the screening, as calculated at 1954 wavevectors in the random-phase approximation on r²SCAN's bands.", "Band gap in DD-RSH-CAM, with spin–orbit coupling: 0.96 eV, indirect, from a point near k = (0.45, 0.39, 0.03) to a point near k = (0.26, 0, −0.06). The least direct gap is 1.15 eV, at a point near k = (0.25, 0, 0.04). Without the coupling the band gap is 0.97 eV. The change that the coupling makes was found on a coarser k-mesh. Here k is in the reciprocal axes of the conventional cell."]}, "run_times": {"this_calculation": ["r²SCAN DFPT permittivity and Born charges with their ground state (16 atoms, 48 k-points, further k-points of its own for the field's response): 2.0 min on 16 vCPUs (Intel Xeon).", "RPA@r²SCAN dielectric matrix at one q-point with its ground state (16 atoms, 2 k-points, 1,947 empty bands, 150 eV screening cutoff): 66 s on 16 vCPUs (AMD EPYC).", "DD-RSH-CAM single point (16 atoms, 36 k-points): 64 s on 32 vCPUs (AMD EPYC).", "DD-RSH-CAM single point (16 atoms, 8 k-points): 46 s on 16 vCPUs (Intel Xeon).", "DD-RSH-CAM's screened stand-in single point with band energies (16 atoms, 36 k-points, bands at 8 k-points): 2.0 min on 32 vCPUs (AMD EPYC).", "DD-RSH-CAM's screened stand-in single point with band energies (16 atoms, 8 k-points, bands at 8 k-points): 89 s on 16 vCPUs (AMD EPYC).", "r²SCAN+SOC single point with band energies (16 atoms, 36 k-points, with a search for the band edges over many further k-points): 23 s on 16 vCPUs (Intel Xeon).", "DD-RSH-CAM+SOC single point (16 atoms, 8 k-points): 19 min on 16 vCPUs (Intel Xeon).", "DD-RSH-CAM's screened stand-in+SOC single point with band energies (16 atoms, 8 k-points, bands at 4 k-points): 6.2 min on 32 vCPUs (Intel Xeon).", "Together these used 11 vCPU-hours."]}}